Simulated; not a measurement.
{"formula": "SrCaCu", "space_group": "Cmcm", "property": "Bader charges", "method": {"name": "r²SCAN, with Bader's analysis of the density", "program": "our DFT code", "known_error": "In our tests on over 100 crystals, our DFT code's and VASP's mean charges of an element differed by 0.01 e in the median, and by about 0.3 e at most, in perchlorates, where our DFT code's match a calculation with all the electrons."}, "notes": ["A Bader charge is not an oxidation state: in a salt it's usually smaller, and in an alloy it also counts how the atoms share the space.", "Our own script averages the atoms' charges, and gives any maximum of the density on a bond between two like atoms of a non-metal or metalloid to those atoms.", "Electrons between the atoms, as in an electride, count as an atom's unless the density has a maximum there."], "structure": {"cell": {"a": 4.222, "b": 22.546, "c": 4.273}, "sites": [["Sr", "4c", 0, 0.182, 0.25], ["Ca", "4c", 0, 0.435, 0.25], ["Cu", "4c", 0, 0.0281, 0.25]], "relaxed_in": "r²SCAN", "starting_structure": "a calculated one from the Alexandria database"}, "values": {"mean_charges_e": {"Sr": 0.64, "Ca": 0.73, "Cu": -1.37}, "mean_basin_volumes_Å3": {"Sr": 39.3, "Ca": 29.1, "Cu": 33.3}}, "ground_state": {"method": "r²SCAN", "program": "our DFT code", "energy_above_hull_meV_per_atom": 16, "magnetic_order": "none"}, "run_times": {"this_property": ["Our DFT code, r²SCAN single point with Bader charges (6 atoms, 480 k-points): 22 s on 4 vCPUs (AMD EPYC)."]}}